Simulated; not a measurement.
{"material": "amorphous Si₇₈N₁₇O₅ at 2.291 g/cm³", "family": "covalent amorphous films", "design": {"base": "Si", "second": "O", "second_percent": 5, "third": "N", "third_percent": 17, "fourth": null, "fourth_percent": 0, "packing": 92}, "nominal_atomic_percent": {"N": 17.0, "O": 5.0, "Si": 78.0}, "method": "One cell of this glass, which learned potentials quenched from the melt and DFT then relaxed. One cell's values scatter about the glass's. Springs hindered gas molecules from forming while it was hot, and where there is Si they also hinder any O from bonding to C or H. The density is an input. So fast a quench leaves far more dangling bonds than a real film has, and the composition may really crystallise or unmix. VASP then calculated the cells in r²SCAN+rVV10 at one k-point, without spin. A cell counts as relaxed if no force is over 0.15 eV/Å. A learned potential proposes how the ions follow a strain or a field, and directions in which it slides are pinned. That can leave one cell's modulus a fifth too high. The moduli are Voigt's averages, an upper bound. Neighbours are counted within 0.4 Å of the sum of their covalent radii but not across four-membered rings, and their means are over the atoms other than hydrogen. The mean bond length averages each kind of bond's median, and leaves out bonds to hydrogen. The formation energy is from the elements' crystals and molecules, whose runs had their own cutoff and k-meshes, with no correction. The electrons' responses are plain r²SCAN's. The spectrum is of independent electrons on a finer mesh, with the empty bands raised by HSE06's shift. The index is at 633 nm, from ε∞ in a finite field, with that spectrum's dispersion. A defect's absorption can pull a cell's index below √ε∞.", "check_against_measurements": {"summary": "Against measurements on deposited films, at their measured densities, this method's mean error, and its root-mean-square error in a change, were: Young's modulus 15% high and 31% (9 cases, and 4 with no value); index 31% high and 76% (10 cases, and 7 with no value); dielectric constant κ 4% low and 23% (13 cases, and 1 with no value). Over amorphous materials of all sorts, they were 1% high and 2% for 50 bond lengths, and 1% high and 13% for 53 coordination numbers. The index did no better than predicting no change. No formation energy or thermal conductivity was compared.", "properties": {"Young's modulus": {"bar": "missed, with an error in a change of 31%, against a bar of 22% and 143% for predicting no change", "least_change_taken_as_resolved": "37%"}, "dielectric constant κ": {"bar": "missed, with an error in a change of 23%, against a bar of 15% and 40% for predicting no change", "least_change_taken_as_resolved": "27%"}, "mean bond length": {"bar": "missed, with an error in a change of 2.7% among films, against a bar of 2% and 22% for predicting no change", "least_change_taken_as_resolved": "4%"}, "mean coordination number": {"bar": "missed, with an error in a change of 13% (15% among films), against a bar of 10% and 69% for predicting no change", "least_change_taken_as_resolved": "17%"}}, "failed": {"refractive index": "an error in a change of 76%, against a bar of 3.5% and 18% for predicting no change"}}, "atoms_in_the_cell": {"N": 18, "O": 5, "Si": 80}, "density_g_per_cm3": 2.291, "youngs_modulus_gpa": 116.276, "mean_coordination": 3.689, "mean_bond_length_angstrom": 2.184, "formation_energy_ev_per_atom": -0.23, "pressure_gpa": -4.569, "bulk_modulus_gpa": 67.569, "shear_modulus_gpa": 47.921, "hse06_gap_between_levels_at_gamma_ev": 0.264, "failures": ["It gave no response to a field. Its gap in r²SCAN is under 0.25 eV, which is too narrow for a finite field."], "structure_from_the_learned_potential": {"cubic_cell_side_angstrom": 12.318, "positions_angstrom": {"N": [[2.322, 7.462, 5.165], [11.263, 9.227, 8.424], [1.616, 11.901, 3.818], [1.409, 5.437, 9.15], [10.457, 7.069, 10.459], [5.107, 5.711, 8.294], [2.931, 10.164, 5.619], [6.345, 8.233, 7.876], [0.301, 10.743, 6.286], [3.599, 8.098, 7.437], [7.04, 6.626, 10.061], [6.858, 3.643, 9.295], [8.687, 8.856, 9.322], [11.923, 7.758, 6.224], [0.772, 9.279, 3.809], [2.549, 7.37, 2.392], [5.246, 8.553, 5.199], [8.065, 5.98, 7.931]], "O": [[8.386, 4.432, 1.609], [8.812, 12.247, 1.094], [10.289, 11.093, 11.5], [6.198, 12.248, 1.9], [6.946, 11.265, 11.913]], "Si": [[9.529, 1.712, 10.534], [0.934, 6.607, 5.92], [1.585, 1.006, 11.555], [2.507, 5.755, 1.712], [3.723, 2.461, 8.25], [2.43, 1.21, 6.625], [4.602, 4.268, 5.179], [8.2, 4.733, 12.277], [1.385, 10.529, 4.872], [5.832, 5.74, 3.475], [10.532, 1.327, 7.036], [8.979, 1.504, 5.155], [2.982, 10.375, 0.968], [0.097, 9.168, 7.128], [3.078, 2.558, 10.498], [10.457, 0.111, 4.153], [2.673, 10.789, 9.074], [5.803, 11.897, 10.872], [1.448, 7.696, 3.673], [8.648, 8.159, 0.698], [11.744, 10.328, 11.131], [11.71, 9.479, 2.701], [0.284, 0.008, 7.227], [6.842, 0.143, 8.702], [4.78, 2.549, 1.447], [7.378, 11.434, 1.159], [1.291, 4.221, 10.452], [3.562, 8.532, 5.774], [8.413, 3.793, 5.207], [3.915, 4.725, 7.381], [8.894, 9.268, 6.01], [1.532, 7.052, 9.871], [6.352, 2.905, 5.948], [9.254, 0.091, 8.697], [4.864, 7.457, 8.418], [1.388, 2.602, 3.13], [0.554, 10.495, 0.857], [10.024, 0.199, 12.316], [3.91, 8.355, 1.862], [5.301, 1.893, 11.57], [11.651, 5.732, 0.664], [10.678, 7.538, 1.783], [0.26, 0.608, 3.256], [7.716, 9.49, 2.454], [10.227, 7.306, 5.897], [4.886, 6.94, 0.194], [9.344, 5.298, 6.921], [3.961, 10.347, 11.02], [6.125, 2.383, 8.244], [5.326, 0.764, 3.033], [7.708, 7.557, 8.735], [11.221, 3.733, 7.648], [12.228, 0.467, 0.895], [3.061, 12.051, 2.719], [10.292, 5.403, 11.141], [6.631, 0.74, 5.083], [1.394, 5.986, 12.007], [7.396, 2.953, 10.852], [3.988, 7.955, 10.585], [9.64, 9.924, 8.252], [1.432, 4.913, 7.444], [5.904, 11.465, 6.743], [2.641, 1.603, 1.385], [11.229, 3.51, 10.017], [7.083, 6.707, 11.816], [6.723, 5.3, 8.905], [6.465, 9.148, 6.378], [8.146, 5.001, 3.176], [0.695, 11.866, 9.706], [2.145, 8.67, 8.26], [0.57, 4.543, 2.271], [5.673, 8.191, 3.505], [9.932, 6.516, 3.709], [3.523, 11.406, 6.793], [12.208, 5.88, 3.966], [9.65, 10.22, 3.883], [4.677, 4.959, 1.573], [2.467, 3.103, 5.15], [11.685, 8.263, 9.898], [9.462, 8.457, 10.863]]}}, "structure_relaxed_by_dft": {"cubic_cell_side_angstrom": 12.318, "positions_angstrom": {"N": [[2.312, 7.459, 5.155], [11.259, 9.241, 8.432], [1.609, 11.892, 3.821], [1.4, 5.393, 9.108], [10.445, 7.1, 10.467], [5.146, 5.725, 8.319], [2.921, 10.145, 5.608], [6.355, 8.234, 7.877], [0.283, 10.756, 6.291], [3.608, 8.101, 7.44], [7.088, 6.628, 10.09], [6.866, 3.641, 9.311], [8.691, 8.885, 9.305], [11.918, 7.767, 6.226], [0.756, 9.268, 3.796], [2.511, 7.338, 2.37], [5.254, 8.545, 5.206], [8.075, 5.992, 7.94]], "O": [[8.412, 4.411, 1.602], [8.77, 12.284, 1.101], [10.26, 11.11, 11.519], [6.158, 12.244, 1.867], [6.948, 11.267, 11.897]], "Si": [[9.516, 1.724, 10.537], [0.923, 6.609, 5.928], [1.54, 1.038, 11.578], [2.469, 5.725, 1.675], [3.739, 2.481, 8.25], [2.455, 1.198, 6.635], [4.628, 4.258, 5.187], [8.233, 4.747, 12.277], [1.373, 10.521, 4.874], [5.832, 5.702, 3.477], [10.508, 1.35, 7.059], [8.979, 1.495, 5.126], [2.962, 10.353, 0.99], [0.097, 9.173, 7.14], [3.062, 2.566, 10.497], [10.436, 0.136, 4.027], [2.689, 10.736, 9.08], [5.781, 11.893, 10.88], [1.433, 7.674, 3.666], [8.651, 8.18, 0.668], [11.71, 10.328, 11.138], [11.707, 9.48, 2.683], [0.279, 0.03, 7.234], [6.826, 0.139, 8.71], [4.789, 2.548, 1.45], [7.36, 11.428, 1.155], [1.286, 4.203, 10.425], [3.557, 8.511, 5.77], [8.406, 3.788, 5.221], [3.961, 4.768, 7.394], [8.912, 9.287, 6.012], [1.584, 7.008, 9.854], [6.358, 2.876, 5.957], [9.239, 0.08, 8.714], [4.873, 7.476, 8.445], [1.441, 2.618, 3.127], [0.531, 10.562, 0.854], [9.987, 0.228, 0.006], [3.889, 8.326, 1.869], [5.294, 1.903, 11.571], [11.66, 5.728, 0.653], [10.669, 7.535, 1.753], [0.291, 0.639, 3.27], [7.707, 9.483, 2.438], [10.225, 7.31, 5.895], [4.917, 6.926, 0.203], [9.337, 5.311, 6.921], [3.969, 10.305, 11.041], [6.137, 2.378, 8.249], [5.337, 0.745, 3.043], [7.716, 7.57, 8.744], [11.195, 3.73, 7.613], [12.145, 0.546, 0.916], [3.082, 12.014, 2.752], [10.295, 5.428, 11.126], [6.653, 0.711, 5.093], [1.392, 5.963, 11.954], [7.4, 2.957, 10.874], [3.992, 7.935, 10.607], [9.645, 9.955, 8.253], [1.574, 4.938, 7.391], [5.904, 11.45, 6.75], [2.682, 1.53, 1.389], [11.192, 3.518, 9.983], [7.114, 6.709, 11.851], [6.751, 5.306, 8.924], [6.463, 9.152, 6.393], [8.167, 4.985, 3.166], [0.717, 11.807, 9.726], [2.123, 8.625, 8.259], [0.54, 4.534, 2.289], [5.657, 8.166, 3.517], [9.933, 6.533, 3.693], [3.522, 11.385, 6.79], [12.191, 5.874, 3.985], [9.652, 10.209, 3.85], [4.651, 4.948, 1.56], [2.458, 3.159, 5.204], [11.7, 8.296, 9.93], [9.487, 8.531, 10.844]]}}, "run_times": ["melt and quenches on learned NEPs in LAMMPS, and an anneal on PET-MAD-S 1.6, 6 runs (97 to 104 atoms): 4,287 to 5,875 s each on 4 vCPUs (AMD EPYC).", "r²SCAN+rVV10 relaxation in VASP, 6 runs (97 to 104 atoms): 316 to 898 s each on 16 vCPUs (AMD EPYC, Intel Xeon).", "r²SCAN response to a field in VASP, 2 runs (97 to 104 atoms): 1,942 to 3,420 s each on 16 vCPUs (AMD EPYC).", "r²SCAN+rVV10 force constants in VASP, 2 runs (97 to 104 atoms): 561 to 817 s each on 16 vCPUs (AMD EPYC, Intel Xeon).", "r²SCAN+rVV10 elastic constants in VASP, 6 runs (97 to 104 atoms): 667 to 1,598 s each on 16 vCPUs (AMD EPYC, Intel Xeon).", "HSE06 levels in VASP, 4 runs (97 to 104 atoms): 93 to 152 s each on 16 vCPUs (Intel Xeon).", "r²SCAN optical spectrum in VASP, 4 runs (97 to 104 atoms): 320 to 524 s each on 16 vCPUs (Intel Xeon).", "r²SCAN response to a field in VASP, with no result, 2 runs: 55 to 107 s each on 16 vCPUs (AMD EPYC, Intel Xeon)."]}